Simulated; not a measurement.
{"formula": "CrFe2Rh3", "space_group": "Cmmm", "property": "Bader charges", "method": {"name": "r²SCAN, with Bader's analysis of the density", "program": "our DFT code", "known_error": "In our tests on over 100 crystals, our DFT code's and VASP's mean charges of an element differed by 0.01 e in the median, and by about 0.3 e at most, in perchlorates, where our DFT code's match a calculation with all the electrons."}, "notes": ["Sites are numbered by element in the order of the structure's list, and are given only where an element's atoms differ by 0.05 e or more.", "A Bader charge is not an oxidation state: in a salt it's usually smaller, and in an alloy it also counts how the atoms share the space.", "Our own script averages the atoms' charges, and gives any maximum of the density on a bond between two like atoms of a non-metal or metalloid to those atoms.", "Electrons between the atoms, as in an electride, count as an atom's unless the density has a maximum there.", "The remaining notes are on the crystal's structure and ground state.", "r²SCAN puts the magnetic metals Cr, Fe and Co too low in energy beside many of their compounds, so one that has been made can seem unstable, most of all where that element is among its competing phases.", "r²SCAN can give a metal moments that are too large, or that the real one lacks, and can choose the wrong order."], "caution": "The crystal's structure or ground state is in some doubt; see the notes after the results.", "structure": {"cell": {"a": 4.238, "b": 12.732, "c": 6.054}, "sites": [["Cr", "4i", 0, 0.3315, 0], ["Fe", "2a", 0, 0, 0], ["Fe", "2d", 0, 0, 0.5], ["Fe", "4j", 0, 0.3332, 0.5], ["Rh", "4l", 0, 0.5, 0.2553], ["Rh", "8n", 0, 0.1642, 0.2606]], "relaxed_in": "r²SCAN", "starting_structure": "a calculated one from the Alexandria database"}, "values": {"mean_charges_e": {"Cr": 0.89, "Fe": 0.68, "Rh": -0.75}, "charges_of_unlike_sites_e": {"Fe1": 0.65, "Fe2": 0.71, "Fe3": 0.68, "Rh1": -0.72, "Rh2": -0.77}, "mean_basin_volumes_Å3": {"Cr": 10.4, "Fe": 10.3, "Rh": 16.9}}, "ground_state": {"method": "r²SCAN", "program": "our DFT code", "energy_above_hull_meV_per_atom": 45, "magnetic_order": "ferrimagnetic"}, "notes_on_the_results": {"notes": ["The remaining notes are on the crystal's structure and ground state.", "The crystal's relaxation moved far from the starting structure.", "In its magnetic order, a distortion shifts atoms by up to 0.04 Å, which is averaged out in the structure that is given.", "The ground state leaves out spin–orbit coupling, which is strong on Rh, and can change or remove the moments, and with them the order and any gap."]}, "run_times": {"this_property": ["Our DFT code, r²SCAN single point with Bader charges (12 atoms, 540 k-points, spin-polarised): 91 s on 16 vCPUs (AMD EPYC)."]}}